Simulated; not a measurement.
{"formula": "K2Cd(CN)4", "space_group": "Fd-3m", "property": "relaxed structure and ground state", "method": {"name": "BEEF-vdW", "program": "VASP 6.6.1", "in_general": "The crystal is relaxed with density functional theory in VASP, a plane-wave PAW code, using BEEF-vdW, a nonlocal van der Waals functional that was trained on molecules, solids and surfaces, with spin. DFT starts from a learned potential's guess (PET-MAD or PET-OMat) where that lies near the starting structure, and from the starting structure too where the guess goes far. A few collinear magnetic orders are tried wherever a moment survives, and the relaxation keeps the starting symmetry unless such an order lowers it. All this is at 0 K, for perfectly ordered crystals, without zero-point energy, spin–orbit coupling or a Hubbard U. VASP gives the energies, forces and stresses, and our own optimiser moves the atoms and the cell, with the stress corrected for the finite cutoff."}, "structure": {"origin_choice": 2, "cell": {"a": 13.11}, "sites": [["K", "16c", 0, 0, 0], ["Cd", "8b", 0.375, 0.375, 0.375], ["C", "32e", 0.2761, 0.2761, 0.2761], ["N", "32e", 0.2246, 0.2246, 0.2246]], "relaxed_in": "BEEF-vdW", "starting_structure": "a calculated one from the Materials Project", "before_relaxation": {"space_group": "Fd-3m", "origin_choice": 2, "cell": {"a": 13.063}, "sites": [["K", "16c", 0, 0, 0], ["Cd", "8b", 0.375, 0.375, 0.375], ["C", "32e", 0.2767, 0.2767, 0.2767], ["N", "32e", 0.2249, 0.2249, 0.2249]]}}, "values": {"volume_Å3_per_atom": 25.6, "density_g_per_cm3": 1.74, "formation_energy_eV_per_atom": -0.148, "band_gap_eV": 6.04, "least_direct_gap_eV": 6.1, "magnetic_order": "none"}, "notes_on_the_results": {"notes": ["Relaxed K₂Cd(CN)₄: space group Fd-3m, 22 atoms in the primitive cell, 25.60 Å³ per atom, 1.74 g/cm³", "Neighbours: K has 6 N at 2.98 Å [KN₆ octahedron, angles 77 to 103°]. Cd has 4 C at 2.25 Å [CdC₄ tetrahedron]. C has 1 N at 1.17 Å and 1 Cd at 2.25 Å (N–C–Cd 180°). N has 1 C at 1.17 Å and 3 K at 2.98 Å.", "Formation energy: −0.148 eV per atom, from bcc K (space group Im-3m), hcp Cd (space group P6_3/mmc), graphite (space group P6_3/mmc) and N₂ molecules.", "Magnetism: no moments survive from a start with parallel spins.", "Band gap (BEEF-vdW): 6.04 eV, indirect, from X to Γ. The least direct gap is 6.10 eV, at X."]}, "run_times": {"this_calculation": ["The learned potential PET-MAD, first guess at the structure, which DFT may not use (22 atoms): 13 s on 4 vCPUs (AMD EPYC).", "VASP, BEEF-vdW single point, 2 runs (22 atoms): 59 s (2×2×2 k-mesh, spin-polarised, light settings) and 2.3 min (4×4×4 k-mesh) on 32 vCPUs (Intel Xeon).", "The learned potential PET-OMat, finite-difference Hessian to precondition DFT's relaxation (22 atoms): 8 s on 4 vCPUs (AMD EPYC).", "VASP, BEEF-vdW relaxation (22 atoms, 2×2×2 k-mesh, 3 steps): 3.8 min on 32 vCPUs (Intel Xeon).", "VASP, BEEF-vdW single point with band energies (22 atoms, 16 k-points, bands at 46 k-points): 3.3 min on 32 vCPUs (Intel Xeon).", "Together these used 5.5 vCPU-hours."]}}